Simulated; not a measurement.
{"formula": "Fe3O4", "space_group": "Fd-3m", "property": "the elastic constants, and the bulk, shear and Young's moduli, in a hybrid", "method": {"name": "small strains in a hybrid, starting from the crystal as relaxed in r²SCANh", "program": "dft", "run_in": "r²SCANh", "in_general": "The crystal is strained slightly along each independent direction, in the hybrid that relaxed it and its own magnetic order. Each cell's atoms are relaxed on a coarse k-mesh, and r²SCAN's change of stress on a fine one corrects for that, except in a magnetic or correlated insulator, or where a strain nearly closes r²SCAN's gap. The moduli are Hill's means at 0 K. The DFT code relaxes the crystal and each strained cell's atoms, and gives the stresses. Our own scripts combine them and fit the constants."}, "caution": "Some of these results are doubtful; see the notes after them.", "values": {"bulk_modulus_in_GPa": null, "shear_modulus_in_GPa": null, "Young's_modulus_in_GPa": null}, "structure": {"origin_choice": 2, "cell": {"a": 8.381}, "sites": [["Fe", "8a", 0.125, 0.125, 0.125], ["Fe", "16d", 0.5, 0.5, 0.5], ["O", "32e", 0.2546, 0.2546, 0.2546]], "relaxed_in": "r²SCANh", "starting_structure": "a measured one from the Crystallography Open Database"}, "notes_on_the_results": {"notes": ["There are no reliable elastic constants in r²SCANh. A strained cell lies 5.0 meV per atom lower than it would if its stress were linear in the strain, so the stresses give no reliable elastic constants. That can happen where a strain lets an open shell's orbitals or spins settle into another state, or where the crystal is near an instability.", "A linear fit to the stresses all the same gives, in GPa, C₁₁ = 258, C₁₂ = 171, C₄₄ = 30.2 (atoms relaxed under strains of about 1%, averaged over magnetic domains). By those the crystal would be mechanically unstable. These numbers may be far off, and don't count as results."]}, "run_times": {"this_calculation": ["r²SCANh relaxation in a fixed cell for the elastic constants, 7 runs (14 atoms, 75 k-points, spin-polarised): from 13 min (3 steps) to 52 min (18 steps) on 16 vCPUs (AMD EPYC), summing to 3.5 h."]}}